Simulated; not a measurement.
{"formula": "BaCaPd10", "space_group": "Pmmm", "property": "orbital make-up of the electronic states", "method": {"name": "r²SCAN, with Löwdin's projections of the states", "program": "our DFT code", "known_error": "In our tests on 61 crystals, our DFT code and VASP agreed within 0.05 eV on a centre and 1 point on a share nine times in ten, but another choice of orbitals often changes a share by 10 to 60% of itself, and typically moves a centre by 0.1 eV, or by 0.3 for an early metal's d and 0.7 for a metal's p."}, "notes": ["Our DFT code projects the states on free atoms' orbitals, made orthogonal by Löwdin's method, and our own script averages over energy, so counts and shares are approximate.", "A shell's centre is the mean energy of the middle 80% of its filled states, over all its element's atoms, and its marks are the means around their 10% and 90% points. Its count includes its share of the bonds, so a formally empty shell has one too.", "Energies are from the Fermi level, and states are counted down to −12 eV, or −17 for Ba 5p. A shell may have gaps between its marks, so its centre is a mean and needn't be a level. Weight in a distant band can pull a mark far out, and the centre too.", "Densities of states are of both spins, and are converged to about 5%, except beside narrow peaks and in dips. Those at the Fermi level are averaged over about 0.1 eV, so beside a steep edge they take in its tail.", "The rest of the states lies in shells that aren't named, such as most elements' outer s, or in no orbital, as between the atoms. Most metals' empty p shells aren't projected on, so their neighbours' counts and shares take in part of that weight.", "The empty d shells of Ba and Ca are projected on for the shares, and not for the counts.", "The d shells of Ba and Ca are wide enough to take in part of the neighbours' states, so their weight at the Fermi level can be too high.", "These states are calculated without spin–orbit coupling, which would split Ba 5p."], "structure": {"cell": {"a": 4.41, "b": 5.397, "c": 9.383}, "sites": [["Ba", "1a", 0, 0, 0], ["Ca", "1g", 0, 0.5, 0.5], ["Pd", "1d", 0.5, 0, 0.5], ["Pd", "1f", 0.5, 0.5, 0], ["Pd", "2q", 0, 0, 0.3414], ["Pd", "2r", 0, 0.5, 0.1779], ["Pd", "4v", 0.5, 0.2521, 0.2561]], "relaxed_in": "r²SCAN", "starting_structure": "a calculated one from the Alexandria database"}, "values": {"filled_shells": {"Ba 5p": {"electrons_per_atom": 6.0, "centre_eV": -12.72, "lower_mark_eV": -12.8, "upper_mark_eV": -11.3}, "Pd 4d": {"electrons_per_atom": 9.4, "centre_eV": -2.45, "lower_mark_eV": -4.2, "upper_mark_eV": -0.8}}, "states_at_the_fermi_level_per_eV_per_atom": 0.9, "mean_states_per_eV_per_atom_in_ranges_from_the_fermi_level": {"−1.5 to 0 eV": 1.67, "−0.3 to 0 eV": 0.86, "0 to 0.3 eV": 0.92, "0 to 1.5 eV": 0.38}, "shares_at_the_fermi_level_percent": {"Pd 4d": 86, "Ba 5d": 2, "Ca 3d": 1, "the rest": 11}, "states_at_the_fermi_level_per_eV_per_atom_of_its_element": {"Ba 5d": 0.2, "Ca 3d": 0.14, "Pd 4d": 0.92}}, "ground_state": {"method": "r²SCAN", "program": "our DFT code", "energy_above_hull_meV_per_atom": 8, "magnetic_order": "none"}, "notes_on_the_results": {"notes": ["Within 1.5 eV of the Fermi level the density of states, per eV and atom and averaged over about 0.1 eV, is highest (3.16) at −1.25 eV. It stays above half of that from −2.93 to −0.78 eV, which reaches beyond those 1.5 eV. Within 1.5 eV of the Fermi level it is lowest (0.20) at +0.45 eV."]}, "run_times": {"this_property": ["Our DFT code, r²SCAN single point with density of states, 2 runs (12 atoms, 224 k-points, 1,260-point k-mesh for the density of states): 39 to 40 s each on 16 vCPUs (AMD EPYC).", "Of these, the runs added for the analysis of the shells (methods run: r²SCAN) used 11 vCPU-minutes.", "Of these, the runs added for the analysis of the Fermi level (methods run: r²SCAN) used 10 vCPU-minutes.", "A calculation may also rest on runs that weren't added for it."]}}